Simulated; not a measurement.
{"material": "AgTaO₃/Ba₀.₅Pb₀.₅GeO₃ on AgTaO₃(001)", "family": "junctions of perovskite oxides", "design": {"substrate": "AgTaO3", "face": "001", "first": "AgTaO3", "second": "Ba0.5Pb0.5GeO3"}, "method": "PAW at 520 eV. Each layer is relaxed in r²SCAN as a strained bulk crystal. Its band edges are those of a dielectric-dependent hybrid, which is PBE0 with its share of exact exchange set once to the inverse of the layer's electronic permittivity in r²SCAN. r²SCAN adds the shifts from a finer k-mesh and from spin–orbit coupling. The potentials at the atoms of an r²SCAN superlattice line up the two layers, whose middles are held while the interfaces relax, and the barriers are the mean of its two interfaces'.", "check_against_measurements": {"summary": "The barrier for holes was compared with five measured junctions (Schafranek et al., 2011; Treske et al., 2015; Baniecki et al., 2017; Kim et al., 2019; Hoffmann et al., 2026), which are too few for a verdict. Two of the five are photoemission values that their authors think 0.3 and 0.4 eV too small, and two more junctions were left out since laboratories disagree. Its mean error was 0.58 eV in a value, more than the measured values' mean size of 0.34 eV, and 0.43 eV in a change between two junctions, which beats predicting no change (0.73 eV) only through one of the five. Two barriers calculated as 1.1 eV were measured as 0.16 and 0.30 eV, and one calculated as −0.54 eV as 0.15 eV. HSE06, which hadn't been chosen beforehand, did better on the same five, with 0.37 eV in a value and 0.16 eV in a change. The barrier for electrons did worse than predicting no change, with a mean error of 1.2 eV on six junctions, whose values were derived from valence offsets and gaps, or from tunnelling fits that their authors call underestimates (Kim et al., 2017 and 2019; Cho et al., 2021). Alloys and the gaps are unchecked.", "properties": {"barrier for holes": {"bar": "missed, with too few cases, an error in a change of 0.43 eV, against a bar of 0.35 and 0.73 for predicting no change, and an error in a value of 0.58 eV, against a bar of 0.17", "least_change_taken_as_resolved": "0.75 eV"}}, "failed": {"barrier for electrons": "an error in a change of 0.83 eV, against a bar of 0.13 and 0.27 for predicting no change"}}, "no_result": "A layer has next to no gap in r²SCAN, so it has no permittivity to set the hybrid by.", "run_times": ["r²SCAN relaxation of a strained layer in the DFT code, 4 runs (20 atoms): 20 to 43 s each on 16 vCPUs (AMD EPYC, Intel Xeon).", "r²SCAN bands and permittivity of a strained layer in the DFT code (20 atoms): 118 s on 16 vCPUs (Intel Xeon).", "r²SCAN bands and permittivity of a strained layer in the DFT code, with no result: 11 s on 16 vCPUs (Intel Xeon).", "r²SCAN relaxation of the superlattice (120 atoms): 353 s on 16 vCPUs (Intel Xeon)."]}